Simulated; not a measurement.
{"material": "amorphous CaO on Ge₇Sn", "family": "amorphous insulators on silicon, germanium and other cubic channels", "design": {"channel": "Ge7Sn", "host": "Ca", "guest": null, "share": 0.5, "nitrogen": 0}, "what": "one periodic stack of amorphous CaO and Ge₇Sn(001), with two interfaces", "formula": "Ca71Sn12Ge76O87", "method": "A stack is periodic, with two abrupt interfaces on Ge₇Sn(001), and has no native oxide, interlayer, hydrogen or fixed charge. The insulator has just enough extra anions to take the electrons of the faces' cut bonds. The channel is an unstrained, ordered cell of eight atoms, and not a random alloy. The insulator was melted and quenched between the faces by the learned potential PET-MAD, with every mass set to 25 u, under restraints that keep the channel whole, its back bonds free of anions, the anions apart and the film unpolarised. Then r²SCAN relaxed it for up to about eight steps at one k-point, with the channel's inner planes held, and lined up the two sides by the potentials at their atoms. The insulator's edges are medians over 6 cells of the glass alone, which PET-MAD quenched and r²SCAN relaxed. They are from PBE0 with 1/ε∞ of exact exchange, in one snapshot of PET-MAD's zero-point and 300 K vibrations. The channel's edges are HSE06's at r²SCAN's lattice, with the valence edge raised as spin–orbit coupling raises r²SCAN's. The code is our DFT code, but for the channel's lattice and spin–orbit shift and the glass's ε∞, which are VASP's.", "check_against_measurements": {"summary": "This method failed its check, against internal photoemission from one group on 12 channels and photoemission from seven groups on silicon. Between channels, a change in the insulator's conduction edge over the channel's valence edge was 0.68 eV off (root mean square), where 0.5 was allowed and predicting no change gives 0.70. A change of insulator was 0.69 eV off for electrons, against 0.64, and 0.87 for holes, against 0.92. Without silica, both were about twice as far off as predicting no change. Against internal photoemission, the conduction edges of insulators other than silica lay 0.5 eV too low on silicon, on average, and 0.5 eV too high on germanium. Barriers for holes were 0.7 eV too high on average, and Al₂O₃'s and HfO₂'s on silicon 0.9 to 2.3 eV too high. Nine of the alloy channels weren't compared, SiGe among them. The channel's gap, which the barrier for electrons subtracts, is unchecked, as are the density, the permittivity and the bonds.", "properties": {}}, "caveats": ["The potential feels no long-range field, and it sets where the ions near the interface end up, and so the interface's dipole. Melting eight pairs again in r²SCAN moved their mean barriers by up to 0.7 eV, and the standard errors leave that out.", "A stack has a gap if r²SCAN gives it over 0.3 eV at its one k-point. The others are averaged in, and the mean is unsound if they are the majority.", "By our own rule, a cell is partly crystallised if its cations' strongest Bragg peak is over half a perfect crystal's. Glassy ones have 0.15 to 0.4 of it, and some lie between.", "The hybrid's gaps of these glasses can miss those of real films by about 2 eV either way. Silica's is 9.9 eV against a measured 8.9 (Afanas'ev and Stesmans, 2000)."], "caution": "Some of these results are doubtful; see the notes after them.", "this_stack": {"electron_barrier_ev": 2.271, "hole_barrier_ev": 2.477, "r2scan_gap_at_one_k_point_ev": 0.687}, "mean_of_all_stacks": {"electron_barrier_ev": 2.473, "hole_barrier_ev": 2.276, "percent_with_a_gap": 80.0}, "partly_crystallised": false, "strongest_bragg_peak_of_the_cations": 0.205, "mean_atom_of_the_channel_faces": {"bonds_to_insulator_anions": 2.0, "bonds_to_insulator_cations": 0.0, "bonds_along_the_face": 0.125, "share_with_under_four_bonds": 0.0}, "largest_force_left_ev_angstrom": 0.218, "quench_ps": 14.1, "structure_from_learned_potential": {"lattice_angstrom": [[11.592, 0.0, 0.0], [0.0, 11.592, 0.0], [0.0, 0.0, 36.455]], "sites_fractional": [["Ge", 0.0441, 0.9923, 0.4106], ["Ge", 0.2644, 0.3186, 0.4007], ["Ge", 0.9814, 0.483, 0.4014], ["Ge", 0.2777, 0.787, 0.403], ["Ge", 0.4533, 0.9457, 0.4071], ["Ge", 0.7855, 0.2672, 0.398], ["Ge", 0.5586, 0.5238, 0.3962], ["Ge", 0.7459, 0.7516, 0.4029], ["Ge", 0.1141, 0.3794, 0.3574], ["Sn", 0.3733, 0.1329, 0.3695], ["Ge", 0.1359, 0.8757, 0.3598], ["Sn", 0.3668, 0.6068, 0.3669], ["Ge", 0.6464, 0.3738, 0.3564], ["Sn", 0.8986, 0.1074, 0.363], ["Ge", 0.618, 0.8788, 0.3637], ["Sn", 0.878, 0.6323, 0.3585], ["Ge", 0.0018, 0.2489, 0.3182], ["Ge", 0.2523, 0.0072, 0.3204], ["Ge", 0.0111, 0.7585, 0.3185], ["Ge", 0.2416, 0.4979, 0.3181], ["Ge", 0.5049, 0.2518, 0.3214], ["Ge", 0.7455, 0.9971, 0.3213], ["Ge", 0.4997, 0.7492, 0.3211], ["Ge", 0.7534, 0.5017, 0.3161], ["Ge", 0.125, 0.125, 0.2795], ["Ge", 0.375, 0.375, 0.2795], ["Ge", 0.125, 0.625, 0.2795], ["Ge", 0.375, 0.875, 0.2795], ["Ge", 0.625, 0.125, 0.2795], ["Ge", 0.875, 0.375, 0.2795], ["Ge", 0.625, 0.625, 0.2795], ["Ge", 0.875, 0.875, 0.2795], ["Ge", 0.0041, 0.9959, 0.2411], ["Ge", 0.2459, 0.2541, 0.2411], ["Ge", 0.0041, 0.4959, 0.2411], ["Ge", 0.2459, 0.7541, 0.2411], ["Ge", 0.5041, 0.9959, 0.2411], ["Ge", 0.7459, 0.2541, 0.2411], ["Ge", 0.5041, 0.4959, 0.2411], ["Ge", 0.7459, 0.7541, 0.2411], ["Ge", 0.125, 0.375, 0.2001], ["Sn", 0.375, 0.125, 0.2001], ["Ge", 0.125, 0.875, 0.2001], ["Sn", 0.375, 0.625, 0.2001], ["Ge", 0.625, 0.375, 0.2001], ["Sn", 0.875, 0.125, 0.2001], ["Ge", 0.625, 0.875, 0.2001], ["Sn", 0.875, 0.625, 0.2001], ["Ge", 0.0041, 0.2541, 0.159], ["Ge", 0.2459, 0.9959, 0.159], ["Ge", 0.0041, 0.7541, 0.159], ["Ge", 0.2459, 0.4959, 0.159], ["Ge", 0.5041, 0.2541, 0.159], ["Ge", 0.7459, 0.9959, 0.159], ["Ge", 0.5041, 0.7541, 0.159], ["Ge", 0.7459, 0.4959, 0.159], ["Ge", 0.125, 0.125, 0.1206], ["Ge", 0.375, 0.375, 0.1206], ["Ge", 0.125, 0.625, 0.1206], ["Ge", 0.375, 0.875, 0.1206], ["Ge", 0.625, 0.125, 0.1206], ["Ge", 0.875, 0.375, 0.1206], ["Ge", 0.625, 0.625, 0.1206], ["Ge", 0.875, 0.875, 0.1206], ["Ge", 0.0073, 0.9928, 0.0789], ["Ge", 0.2523, 0.2468, 0.0808], ["Ge", 0.003, 0.5045, 0.0805], ["Ge", 0.2492, 0.7489, 0.0816], ["Ge", 0.5051, 0.9956, 0.0807], ["Ge", 0.7534, 0.2455, 0.0803], ["Ge", 0.5114, 0.4945, 0.0829], ["Ge", 0.7392, 0.76, 0.0805], ["Ge", 0.1406, 0.3847, 0.0442], ["Sn", 0.3799, 0.1194, 0.035], ["Ge", 0.1329, 0.8672, 0.0387], ["Sn", 0.3971, 0.6343, 0.0418], ["Ge", 0.6416, 0.3813, 0.0426], ["Sn", 0.8726, 0.1105, 0.0334], ["Ge", 0.6474, 0.9049, 0.0388], ["Sn", 0.8724, 0.6385, 0.0371], ["Ge", 0.0109, 0.2804, 0.0032], ["Ge", 0.2751, 0.952, 0.994], ["Ge", 0.0013, 0.7685, 0.9931], ["Ge", 0.296, 0.4733, 0.0032], ["Ge", 0.5162, 0.2729, 0.002], ["Ge", 0.8255, 0.0024, 0.9687], ["Ge", 0.515, 0.7797, 0.0003], ["Ge", 0.7762, 0.478, 0.9955], ["Ca", 0.8505, 0.6212, 0.6531], ["O", 0.7202, 0.8808, 0.8611], ["O", 0.9, 0.0115, 0.5705], ["Ca", 0.4756, 0.9082, 0.6385], ["Ca", 0.64, 0.3359, 0.4749], ["Ca", 0.6014, 0.5861, 0.8008], ["O", 0.4759, 0.9621, 0.8906], ["Ca", 0.2864, 0.972, 0.8917], ["O", 0.8816, 0.3743, 0.4191], ["O", 0.2943, 0.8561, 0.5262], ["O", 0.0239, 0.5404, 0.4433], ["Ca", 0.3463, 0.0293, 0.7687], ["O", 0.6738, 0.5211, 0.8562], ["Ca", 0.1491, 0.1811, 0.4743], ["O", 0.4727, 0.9735, 0.4545], ["O", 0.4512, 0.9984, 0.7157], ["O", 0.5706, 0.7044, 0.9629], ["O", 0.727, 0.2054, 0.4375], ["Ca", 0.6862, 0.1847, 0.6689], ["Ca", 0.3293, 0.7886, 0.8298], ["O", 0.0049, 0.668, 0.5203], ["O", 0.1318, 0.7388, 0.5913], ["O", 0.4233, 0.5376, 0.6503], ["Ca", 0.7328, 0.8731, 0.68], ["Ca", 0.5845, 0.8057, 0.9067], ["O", 0.9771, 0.8131, 0.7778], ["O", 0.9511, 0.6835, 0.8729], ["Ca", 0.2818, 0.9439, 0.4731], ["O", 0.8942, 0.1082, 0.939], ["O", 0.1708, 0.0573, 0.4275], ["Ca", 0.8261, 0.7205, 0.7456], ["Ca", 0.3181, 0.6766, 0.6083], ["O", 0.2885, 0.8338, 0.7522], ["Ca", 0.0628, 0.5532, 0.5813], ["O", 0.1159, 0.06, 0.7439], ["O", 0.7063, 0.9666, 0.9408], ["O", 0.2789, 0.7804, 0.662], ["O", 0.9174, 0.7672, 0.6912], ["Ca", 0.8388, 0.1068, 0.4803], ["O", 0.6969, 0.1945, 0.8859], ["O", 0.4377, 0.3314, 0.5864], ["Ca", 0.6032, 0.3464, 0.8579], ["Ca", 0.9758, 0.8165, 0.5621], ["Ca", 0.1, 0.4356, 0.6907], ["O", 0.3515, 0.4464, 0.3985], ["O", 0.0763, 0.9722, 0.6642], ["O", 0.1991, 0.5525, 0.729], ["O", 0.6653, 0.2357, 0.7319], ["Ca", 0.5633, 0.9477, 0.8338], ["Ca", 0.4967, 0.1277, 0.5035], ["Ca", 0.3024, 0.3002, 0.5441], ["Ca", 0.7032, 0.0582, 0.5708], ["O", 0.9837, 0.9626, 0.8635], ["O", 0.7511, 0.4359, 0.6697], ["Ca", 0.125, 0.6156, 0.8597], ["Ca", 0.8216, 0.5493, 0.8908], ["O", 0.4569, 0.3741, 0.8963], ["O", 0.6866, 0.8549, 0.7403], ["Ca", 0.0754, 0.3089, 0.8673], ["O", 0.9342, 0.3946, 0.9], ["O", 0.4777, 0.4214, 0.8105], ["Ca", 0.9936, 0.7337, 0.4614], ["O", 0.9217, 0.402, 0.5631], ["O", 0.7311, 0.5541, 0.7516], ["O", 0.3375, 0.2377, 0.7581], ["Ca", 0.0839, 0.7772, 0.6484], ["Ca", 0.1694, 0.1352, 0.6323], ["O", 0.9865, 0.3251, 0.7253], ["Ca", 0.4896, 0.8156, 0.534], ["O", 0.1018, 0.2817, 0.9629], ["O", 0.2476, 0.5138, 0.9591], ["O", 0.2022, 0.9682, 0.9513], ["O", 0.299, 0.1153, 0.5066], ["Ca", 0.1499, 0.7077, 0.764], ["Ca", 0.2952, 0.3351, 0.9262], ["O", 0.5039, 0.2684, 0.6604], ["Ca", 0.0039, 0.163, 0.6943], ["O", 0.9783, 0.226, 0.4983], ["O", 0.1828, 0.1789, 0.574], ["Ca", 0.8105, 0.0337, 0.8844], ["Ca", 0.2994, 0.0149, 0.5607], ["Ca", 0.7969, 0.2886, 0.9317], ["O", 0.4713, 0.7772, 0.5934], ["Ca", 0.6503, 0.7028, 0.598], ["O", 0.2476, 0.6173, 0.8126], ["Ca", 0.6401, 0.633, 0.4782], ["O", 0.6543, 0.5098, 0.5794], ["O", 0.7528, 0.4698, 0.4998], ["Ca", 0.3324, 0.3816, 0.6339], ["Ca", 0.3387, 0.6349, 0.6958], ["O", 0.4386, 0.6494, 0.8994], ["O", 0.5077, 0.7749, 0.8103], ["O", 0.8389, 0.0473, 0.6943], ["O", 0.5006, 0.0332, 0.5576], ["Ca", 0.3374, 0.4977, 0.7707], ["O", 0.3829, 0.8462, 0.9783], ["Ca", 0.3054, 0.1867, 0.8365], ["Ca", 0.5339, 0.5188, 0.9349], ["Ca", 0.089, 0.0158, 0.8114], ["O", 0.4243, 0.6209, 0.5027], ["O", 0.2097, 0.7801, 0.8848], ["O", 0.2307, 0.3299, 0.4477], ["Ca", 0.498, 0.1629, 0.6078], ["Ca", 0.5208, 0.2716, 0.7711], ["O", 0.7282, 0.4847, 0.9492], ["O", 0.3493, 0.0556, 0.638], ["Ca", 0.9782, 0.9295, 0.7224], ["Ca", 0.7294, 0.3428, 0.553], ["Ca", 0.3792, 0.5118, 0.8606], ["Ca", 0.0877, 0.1133, 0.9341], ["O", 0.2222, 0.1763, 0.8936], ["Ca", 0.9931, 0.1967, 0.5618], ["O", 0.0669, 0.6903, 0.9568], ["Ca", 0.5716, 0.1033, 0.9219], ["O", 0.9035, 0.3848, 0.9843], ["O", 0.7984, 0.75, 0.4475], ["O", 0.5555, 0.4699, 0.4409], ["O", 0.2793, 0.9927, 0.8279], ["O", 0.6651, 0.7266, 0.5326], ["O", 0.9752, 0.1981, 0.6328], ["O", 0.4108, 0.3778, 0.9825], ["O", 0.8635, 0.7031, 0.597], ["O", 0.6059, 0.2355, 0.9655], ["O", 0.6264, 0.6561, 0.4115], ["O", 0.2625, 0.5174, 0.5653], ["Ca", 0.8104, 0.5987, 0.5454], ["Ca", 0.2596, 0.9363, 0.6954], ["Ca", 0.5927, 0.4131, 0.6285], ["Ca", 0.0314, 0.8239, 0.9081], ["O", 0.9691, 0.9498, 0.4502], ["Ca", 0.6389, 0.0452, 0.7438], ["O", 0.9312, 0.8821, 0.9648], ["Ca", 0.3791, 0.4654, 0.4649], ["O", 0.2046, 0.7735, 0.4459], ["Ca", 0.8822, 0.8167, 0.8346], ["Ca", 0.3804, 0.1812, 0.6941], ["Ca", 0.4924, 0.8005, 0.7501], ["Ca", 0.6106, 0.5628, 0.6997], ["Ca", 0.1433, 0.2482, 0.7581], ["O", 0.7069, 0.2422, 0.6062], ["Ca", 0.7995, 0.3801, 0.7293], ["Ca", 0.0565, 0.4773, 0.9426], ["O", 0.696, 0.1752, 0.5176], ["O", 0.2124, 0.2762, 0.6746], ["O", 0.1926, 0.4521, 0.8848], ["Ca", 0.2345, 0.6777, 0.5212], ["O", 0.5252, 0.0908, 0.7938], ["O", 0.4643, 0.3416, 0.5052], ["O", 0.6553, 0.0001, 0.6353], ["Ca", 0.8994, 0.0246, 0.6323], ["Ca", 0.9385, 0.4182, 0.4894], ["O", 0.6675, 0.7023, 0.6621], ["Ca", 0.4741, 0.4974, 0.5496], ["O", 0.0172, 0.5152, 0.6415], ["Ca", 0.2926, 0.7016, 0.9356], ["Ca", 0.8848, 0.3649, 0.6255], ["O", 0.4702, 0.6061, 0.7409], ["O", 0.1266, 0.2118, 0.8172]]}, "structure_after_r2scan": {"lattice_angstrom": [[11.592, 0.0, 0.0], [0.0, 11.592, 0.0], [0.0, 0.0, 36.455]], "sites_fractional": [["Ge", 0.0254, 0.9837, 0.4102], ["Ge", 0.2824, 0.3255, 0.3961], ["Ge", 0.9773, 0.4787, 0.4022], ["Ge", 0.2632, 0.7926, 0.4025], ["Ge", 0.4385, 0.944, 0.4093], ["Ge", 0.7809, 0.2617, 0.3986], ["Ge", 0.5453, 0.481, 0.3996], ["Ge", 0.7103, 0.7232, 0.3984], ["Ge", 0.1162, 0.3812, 0.3584], ["Sn", 0.3762, 0.1305, 0.3686], ["Ge", 0.1272, 0.8779, 0.3581], ["Sn", 0.3461, 0.6286, 0.3608], ["Ge", 0.6437, 0.3618, 0.3551], ["Sn", 0.893, 0.1066, 0.3624], ["Ge", 0.6053, 0.877, 0.3653], ["Sn", 0.8719, 0.6273, 0.3592], ["Ge", 0.0032, 0.2488, 0.3185], ["Ge", 0.2492, 0.007, 0.3197], ["Ge", 0.0059, 0.7548, 0.3181], ["Ge", 0.2362, 0.4949, 0.3164], ["Ge", 0.5018, 0.2455, 0.3196], ["Ge", 0.7403, 0.9927, 0.3216], ["Ge", 0.4988, 0.7501, 0.3204], ["Ge", 0.7505, 0.4978, 0.3163], ["Ge", 0.125, 0.125, 0.2795], ["Ge", 0.375, 0.375, 0.2795], ["Ge", 0.125, 0.625, 0.2795], ["Ge", 0.375, 0.875, 0.2795], ["Ge", 0.625, 0.125, 0.2795], ["Ge", 0.875, 0.375, 0.2795], ["Ge", 0.625, 0.625, 0.2795], ["Ge", 0.875, 0.875, 0.2795], ["Ge", 0.0041, 0.9959, 0.2411], ["Ge", 0.2459, 0.2541, 0.2411], ["Ge", 0.0041, 0.4959, 0.2411], ["Ge", 0.2459, 0.7541, 0.2411], ["Ge", 0.5041, 0.9959, 0.2411], ["Ge", 0.7459, 0.2541, 0.2411], ["Ge", 0.5041, 0.4959, 0.2411], ["Ge", 0.7459, 0.7541, 0.2411], ["Ge", 0.125, 0.375, 0.2001], ["Sn", 0.375, 0.125, 0.2001], ["Ge", 0.125, 0.875, 0.2001], ["Sn", 0.375, 0.625, 0.2001], ["Ge", 0.625, 0.375, 0.2001], ["Sn", 0.875, 0.125, 0.2001], ["Ge", 0.625, 0.875, 0.2001], ["Sn", 0.875, 0.625, 0.2001], ["Ge", 0.0041, 0.2541, 0.159], ["Ge", 0.2459, 0.9959, 0.159], ["Ge", 0.0041, 0.7541, 0.159], ["Ge", 0.2459, 0.4959, 0.159], ["Ge", 0.5041, 0.2541, 0.159], ["Ge", 0.7459, 0.9959, 0.159], ["Ge", 0.5041, 0.7541, 0.159], ["Ge", 0.7459, 0.4959, 0.159], ["Ge", 0.125, 0.125, 0.1206], ["Ge", 0.375, 0.375, 0.1206], ["Ge", 0.125, 0.625, 0.1206], ["Ge", 0.375, 0.875, 0.1206], ["Ge", 0.625, 0.125, 0.1206], ["Ge", 0.875, 0.375, 0.1206], ["Ge", 0.625, 0.625, 0.1206], ["Ge", 0.875, 0.875, 0.1206], ["Ge", 0.006, 0.9942, 0.0795], ["Ge", 0.2489, 0.2478, 0.0817], ["Ge", 0.0004, 0.5068, 0.0813], ["Ge", 0.2479, 0.7487, 0.0823], ["Ge", 0.5047, 0.9957, 0.0813], ["Ge", 0.752, 0.2455, 0.0808], ["Ge", 0.5094, 0.4957, 0.084], ["Ge", 0.7376, 0.7609, 0.081], ["Ge", 0.136, 0.3863, 0.0461], ["Sn", 0.3768, 0.12, 0.0362], ["Ge", 0.1315, 0.868, 0.0401], ["Sn", 0.3949, 0.6343, 0.0427], ["Ge", 0.6368, 0.3803, 0.0444], ["Sn", 0.8727, 0.1132, 0.0336], ["Ge", 0.6477, 0.9078, 0.0398], ["Sn", 0.8692, 0.6394, 0.0369], ["Ge", 0.0061, 0.2868, 0.0047], ["Ge", 0.2746, 0.9509, 0.996], ["Ge", 0.9985, 0.7731, 0.9945], ["Ge", 0.2865, 0.4771, 0.0057], ["Ge", 0.5088, 0.2761, 0.0042], ["Ge", 0.8215, 0.0064, 0.9701], ["Ge", 0.5154, 0.7799, 0.0034], ["Ge", 0.768, 0.4776, 0.9976], ["Ca", 0.8211, 0.5981, 0.655], ["O", 0.6993, 0.874, 0.8635], ["O", 0.8821, 0.9975, 0.5717], ["Ca", 0.4626, 0.9029, 0.6253], ["Ca", 0.6218, 0.3137, 0.4786], ["Ca", 0.5742, 0.5749, 0.8024], ["O", 0.4619, 0.9605, 0.894], ["Ca", 0.2735, 0.9703, 0.8917], ["O", 0.8775, 0.3682, 0.4187], ["O", 0.2635, 0.8501, 0.5267], ["O", 0.0098, 0.5335, 0.4456], ["Ca", 0.3269, 0.0189, 0.7705], ["O", 0.6507, 0.5193, 0.8575], ["Ca", 0.1427, 0.1942, 0.4706], ["O", 0.4486, 0.9691, 0.457], ["O", 0.4271, 0.9805, 0.7184], ["O", 0.5763, 0.7069, 0.9667], ["O", 0.722, 0.2034, 0.4385], ["Ca", 0.6694, 0.1822, 0.6733], ["Ca", 0.2907, 0.789, 0.8237], ["O", 0.9755, 0.6594, 0.5201], ["O", 0.1084, 0.7179, 0.5906], ["O", 0.3898, 0.5106, 0.6512], ["Ca", 0.7028, 0.8481, 0.6812], ["Ca", 0.566, 0.8003, 0.9099], ["O", 0.9492, 0.7811, 0.7783], ["O", 0.9291, 0.6809, 0.8758], ["Ca", 0.2527, 0.9398, 0.4741], ["O", 0.8878, 0.1083, 0.9391], ["O", 0.1445, 0.0533, 0.4304], ["Ca", 0.7989, 0.6992, 0.7472], ["Ca", 0.2888, 0.6514, 0.6134], ["O", 0.259, 0.8229, 0.7577], ["Ca", 0.0345, 0.529, 0.5854], ["O", 0.0632, 0.0576, 0.7508], ["O", 0.6998, 0.9695, 0.9442], ["O", 0.2319, 0.7392, 0.6672], ["O", 0.8858, 0.7466, 0.6921], ["Ca", 0.827, 0.0974, 0.4803], ["O", 0.6794, 0.193, 0.8892], ["O", 0.4183, 0.3169, 0.5891], ["Ca", 0.5797, 0.3449, 0.8626], ["Ca", 0.9481, 0.8012, 0.5637], ["Ca", 0.0738, 0.4141, 0.6922], ["O", 0.3839, 0.4699, 0.3931], ["O", 0.0507, 0.9515, 0.6685], ["O", 0.1732, 0.5198, 0.7334], ["O", 0.6465, 0.2202, 0.7359], ["Ca", 0.5391, 0.9328, 0.8361], ["Ca", 0.4725, 0.1099, 0.5077], ["Ca", 0.2803, 0.2883, 0.5471], ["Ca", 0.6853, 0.0418, 0.5721], ["O", 0.9582, 0.9554, 0.8625], ["O", 0.7227, 0.4092, 0.6734], ["Ca", 0.1018, 0.6117, 0.8609], ["Ca", 0.799, 0.548, 0.8923], ["O", 0.4398, 0.384, 0.9015], ["O", 0.6572, 0.8308, 0.7418], ["Ca", 0.059, 0.3077, 0.8716], ["O", 0.9161, 0.3976, 0.902], ["O", 0.4509, 0.4036, 0.8154], ["Ca", 0.9641, 0.7241, 0.4605], ["O", 0.8957, 0.3838, 0.5661], ["O", 0.7029, 0.535, 0.7548], ["O", 0.3143, 0.2213, 0.7617], ["Ca", 0.0475, 0.756, 0.6495], ["Ca", 0.139, 0.1153, 0.6366], ["O", 0.9588, 0.3105, 0.7269], ["Ca", 0.4544, 0.7814, 0.5325], ["O", 0.093, 0.2872, 0.9638], ["O", 0.2352, 0.5173, 0.9624], ["O", 0.2024, 0.966, 0.9534], ["O", 0.2749, 0.113, 0.5081], ["Ca", 0.1216, 0.6846, 0.7638], ["Ca", 0.2792, 0.3371, 0.9293], ["O", 0.4893, 0.2436, 0.6642], ["Ca", 0.9671, 0.1416, 0.6996], ["O", 0.9696, 0.2182, 0.4981], ["O", 0.162, 0.1712, 0.579], ["Ca", 0.7908, 0.0297, 0.8856], ["Ca", 0.2689, 0.0061, 0.5619], ["Ca", 0.7839, 0.2875, 0.9335], ["O", 0.4416, 0.743, 0.5923], ["Ca", 0.6268, 0.686, 0.5997], ["O", 0.222, 0.6066, 0.814], ["Ca", 0.6372, 0.6124, 0.4788], ["O", 0.6329, 0.4923, 0.5836], ["O", 0.7346, 0.4515, 0.5023], ["Ca", 0.2862, 0.3676, 0.6296], ["Ca", 0.3105, 0.5983, 0.6986], ["O", 0.4245, 0.6511, 0.9072], ["O", 0.4754, 0.7629, 0.8121], ["O", 0.8041, 0.0251, 0.6975], ["O", 0.4725, 0.0147, 0.5638], ["Ca", 0.3116, 0.4776, 0.7758], ["O", 0.3822, 0.846, 0.9812], ["Ca", 0.2863, 0.1913, 0.8365], ["Ca", 0.5159, 0.5196, 0.9417], ["Ca", 0.0658, 0.0245, 0.8143], ["O", 0.3782, 0.6069, 0.5106], ["O", 0.1901, 0.7781, 0.8847], ["O", 0.2441, 0.3369, 0.4422], ["Ca", 0.4781, 0.1535, 0.611], ["Ca", 0.5014, 0.2541, 0.7745], ["O", 0.7146, 0.4828, 0.9522], ["O", 0.3209, 0.0301, 0.6403], ["Ca", 0.9527, 0.908, 0.7254], ["Ca", 0.7019, 0.3264, 0.5565], ["Ca", 0.3641, 0.5215, 0.8658], ["Ca", 0.0829, 0.1122, 0.9393], ["O", 0.2058, 0.1764, 0.8959], ["Ca", 0.9748, 0.1832, 0.5627], ["O", 0.0602, 0.6961, 0.9576], ["Ca", 0.5578, 0.0984, 0.9257], ["O", 0.8943, 0.3856, 0.9861], ["O", 0.7622, 0.7166, 0.4434], ["O", 0.5472, 0.4566, 0.4464], ["O", 0.2578, 0.9961, 0.8295], ["O", 0.6376, 0.7005, 0.5329], ["O", 0.9457, 0.1783, 0.6372], ["O", 0.4003, 0.3804, 0.9859], ["O", 0.841, 0.6855, 0.5993], ["O", 0.5937, 0.238, 0.9669], ["O", 0.5771, 0.632, 0.4016], ["O", 0.2299, 0.4839, 0.5749], ["Ca", 0.7875, 0.5777, 0.5487], ["Ca", 0.2468, 0.9089, 0.6924], ["Ca", 0.558, 0.3997, 0.6327], ["Ca", 0.012, 0.8234, 0.9076], ["O", 0.9407, 0.9308, 0.4465], ["Ca", 0.6183, 0.0254, 0.7442], ["O", 0.9274, 0.8872, 0.967], ["Ca", 0.3674, 0.4642, 0.47], ["O", 0.1826, 0.7761, 0.4429], ["Ca", 0.8583, 0.8073, 0.8353], ["Ca", 0.3557, 0.1657, 0.6956], ["Ca", 0.4641, 0.785, 0.7511], ["Ca", 0.586, 0.5423, 0.7039], ["Ca", 0.1171, 0.2434, 0.7598], ["O", 0.6825, 0.2209, 0.6081], ["Ca", 0.7761, 0.3649, 0.7339], ["Ca", 0.0441, 0.4827, 0.9429], ["O", 0.6755, 0.1579, 0.5183], ["O", 0.1893, 0.2596, 0.6758], ["O", 0.1728, 0.4561, 0.8898], ["Ca", 0.192, 0.6743, 0.5295], ["O", 0.5073, 0.0716, 0.7945], ["O", 0.4454, 0.3327, 0.5091], ["O", 0.6461, 0.9656, 0.6313], ["Ca", 0.8677, 0.0055, 0.6348], ["Ca", 0.9177, 0.4079, 0.49], ["O", 0.6401, 0.6743, 0.6632], ["Ca", 0.4506, 0.4858, 0.5548], ["O", 0.9879, 0.4954, 0.6439], ["Ca", 0.2713, 0.7085, 0.9382], ["Ca", 0.8558, 0.3431, 0.6281], ["O", 0.4426, 0.5871, 0.7439], ["O", 0.1067, 0.2206, 0.8199]]}, "definitions": "The barrier for holes is the channel's valence edge less the insulator's, and that for electrons is the insulator's conduction edge less the channel's. By our own rule, the glass's valence edge passes over one filled level for every 20 anions, which in oxides usually puts it 0.2 to 0.7 eV under the highest, and with nitrogen can put it further. Its conduction edge passes over up to as many empty levels that are spread over fewer than ten atoms.", "notes_on_the_results": {"caveats": ["The channel has next to no gap in this calculation, and any that the real one has would lower the barrier for electrons."]}, "run_times": ["r²SCAN and HSE06 on the channel's crystal in our DFT code (8 atoms): 55 s on 16 vCPUs (Intel Xeon).", "melt, quench and vibrations of the glass with PET-MAD, 6 runs (112 atoms): 1,870 to 2,284 s each on 4 vCPUs (AMD EPYC).", "r²SCAN relaxation of the glass in our DFT code, 6 runs (112 atoms): 133 to 741 s each on 16 vCPUs (AMD EPYC).", "levels of the glass in our DFT code, once with HSE06 and twice with dielectric-dependent PBE0, 6 runs (112 atoms): 326 to 710 s each on 16 vCPUs (AMD EPYC, Intel Xeon).", "melt and quench of the insulator on the channel with PET-MAD, 10 runs (246 atoms): 545 to 1,085 s each on 16 vCPUs (AMD EPYC, Intel Xeon).", "r²SCAN relaxation of the stack in our DFT code, 10 runs (246 atoms): 425 to 986 s each on 16 vCPUs (AMD EPYC, Intel Xeon)."]}